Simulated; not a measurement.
{"formula": "Ca5Au5Zn2", "space_group": "C2/m", "property": "electric field gradients and quadrupole couplings", "method": {"name": "r²SCAN", "program": "dft", "known_error": "These runs use's own PAW data, which differ from the ground state's."}, "notes": ["The gradients are for atoms at rest. Vzz is the tensor's principal value of largest size. A coupling is the size of eQVzz/h, for the isotope's tabulated quadrupole moment Q (Stone, IAEA, INDC(NDS)-0833, 2021). A site's number counts its element's sites in the structure's order.", "Spin–orbit coupling is left out, which can move the gradients at and beside Au. In our tests it moved some heavy elements' by next to nothing, and Bi's in Bi₂Se₃ by over half."], "caution": "Some of these results are doubtful; see the notes after them.", "structure": {"cell": {"a": 15.507, "b": 4.255, "c": 11.273, "beta": 130.23}, "sites": [["Ca", "2a", 0, 0, 0], ["Ca", "4i", 0.0992, 0, 0.4146], ["Ca", "4i", 0.2003, 0, 0.8262], ["Au", "2d", 0, 0.5, 0.5], ["Au", "4i", 0.2619, 0, 0.334], ["Au", "4i", 0.4382, 0, 0.1517], ["Zn", "4i", 0.355, 0, 0.7379]], "relaxed_in": "r²SCAN", "starting_structure": "a calculated one from the Alexandria database"}, "values": {"sites": {"Ca1": {"Vzz_1e21_V_per_m2": 1.12, "asymmetry": 0.6, "isotope": "43Ca", "quadrupole_coupling_size_MHz": 1.1, "highest_NQR_line_MHz": 0.228}, "Ca2": {"Vzz_1e21_V_per_m2": 1.53, "asymmetry": 0.34, "isotope": "43Ca", "quadrupole_coupling_size_MHz": 1.51, "highest_NQR_line_MHz": 0.319}, "Ca3": {"Vzz_1e21_V_per_m2": 1.3, "asymmetry": 0.65, "isotope": "43Ca", "quadrupole_coupling_size_MHz": 1.29, "highest_NQR_line_MHz": 0.263}, "Au1": {"Vzz_1e21_V_per_m2": -27.2, "asymmetry": 0.49, "Vzz_axis": "towards a neighbouring Au", "isotope": "197Au", "quadrupole_coupling_size_MHz": 360, "highest_NQR_line_MHz": 187}, "Au2": {"Vzz_1e21_V_per_m2": 23.7, "asymmetry": 0.62, "Vzz_axis": "at 88° to its shortest bond (to Zn)", "isotope": "197Au", "quadrupole_coupling_size_MHz": 314, "highest_NQR_line_MHz": 167}, "Au3": {"Vzz_1e21_V_per_m2": -15.8, "asymmetry": 0.17, "Vzz_axis": "towards a neighbouring Zn", "isotope": "197Au", "quadrupole_coupling_size_MHz": 209, "highest_NQR_line_MHz": 105}, "Zn": {"Vzz_1e21_V_per_m2": 7.52, "asymmetry": 0.01, "isotope": "67Zn", "quadrupole_coupling_size_MHz": 22.2, "highest_NQR_line_MHz": 6.65}}}, "ground_state": {"method": "r²SCAN", "program": "dft", "energy_above_hull_meV_per_atom": 70, "magnetic_order": "none"}, "notes_on_the_results": {"notes": ["By Löwdin's projections in the DFT code, Au1's d orbitals hold 9.74 electrons, and dxy + dx²−y² − (dxz + dyz)/2 − dz² is +0.02, with z along the axis of Vzz; Au2's d orbitals hold 9.72 electrons, and dxy + dx²−y² − (dxz + dyz)/2 − dz² is −0.02, with z along the axis of Vzz; Au3's d orbitals hold 9.73 electrons, and dxy + dx²−y² − (dxz + dyz)/2 − dz² is +0.02, with z along the axis of Vzz. These counts move charge from anions to cations, so they compare only between sites with like neighbours, and to about 0.03 electron. A positive imbalance makes Vzz more positive, but uneven p orbitals, which aren't counted, often outweigh it.", "The gradient at Au1, Au2 and Au3 is less sure than the known error says. Those of linear gold(I) were 11 to 38% too small, and those of square-planar gold(III) up to 1.9 mm/s off, most of all where the measured one is near zero.", "At Ca1, Ca2, Ca3 and Zn, a coarser mesh of k-points may change the gradient by up to a quarter, or by 0.04 × 10²¹ V/m² where it is small."]}, "run_times": {"this_property": ["r²SCAN single point with electric field gradients (12 atoms, 756 k-points): 69 s on 16 vCPUs (Intel Xeon).", "r²SCAN single point with electric field gradients on a coarser k-mesh as a check (12 atoms, 375 k-points): 38 s on 4 vCPUs (Intel Xeon).", "r²SCAN single point (12 atoms, 375 k-points): 25 s on 16 vCPUs (AMD EPYC).", "Together these used 28 vCPU-minutes."]}}